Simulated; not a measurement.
{"formula": "KFe(SeO4)2", "space_group": "C2/m", "property": "band gap", "method": {"name": "HSE06, without phonons or spin–orbit coupling", "program": "dft", "known_error": "In our tests on 44 magnetic insulators of 3d metals, HSE06 missed the measured gap, mostly an edge of absorption, by 0.7 eV on average, and was usually too wide."}, "notes": ["Whether the gap is direct is judged in the zone of the magnetic cell, which is twice as large as the crystal's primitive cell and folds its bands.", "Excitations within a partly filled d shell can absorb light far below this gap.", "The remaining notes are on the crystal's structure and ground state.", "r²SCAN+U can choose the wrong magnetic order, or give one to a crystal that really has none."], "values": {"band_gap_eV": 3.85, "gap_type": "indirect, but nearly direct", "least_direct_gap_eV": 3.86, "sizes_of_the_largest_moments_within_atomic_spheres_μB": {"Fe": 4.07}}, "structure": {"cell": {"a": 8.351, "b": 5.448, "c": 7.949, "beta": 95.47}, "sites": [["K", "2a", 0, 0, 0], ["Fe", "2c", 0, 0, 0.5], ["Se", "4i", 0.3749, 0, 0.7025], ["O", "4i", 0.2367, 0, 0.5399], ["O", "4i", 0.3099, 0, 0.8872], ["O", "8j", 0.0097, 0.2545, 0.3153]], "relaxed_in": "r²SCAN+U (U = 2.5 eV on Fe)", "starting_structure": "a calculated one, made by putting other elements into a structure from the Materials Project or the Crystallography Open Database and relaxing it with the learned potential PET-OMat"}, "ground_state": {"method": "r²SCAN+U", "program": "dft", "energy_above_hull_meV_per_atom": 0, "band_gap_eV": 2.72, "magnetic_order": "antiferromagnetic"}, "run_times": {"this_property": ["HSE06 single point with band energies (24 atoms, 30 k-points, bands at 6 k-points, spin-polarised): 60 s on 16 vCPUs (AMD EPYC)."]}}